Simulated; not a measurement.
{"formula": "Cu3AsS4", "space_group": "I-42m", "property": "point defect", "of": {"defect": "Cu on As's site"}, "method": {"name": "HSE06 supercell at one k-point, with the atoms held where r²SCAN left them after a search in PBEsol, and corrected for its size", "program": "VASP 6.6.1, with our DFT code for the band gap and the permittivities, and pydefect 0.10.1 for the correction", "known_error": "This sort of defect wasn't checked systematically, but donors' levels deeper than 0.1 eV were 0.3 eV from measured ones on average, and anion vacancies' 0.5 eV; those tests had no host whose gap r²SCAN closes."}, "notes": ["Charges from 0 to −4 were calculated, in a supercell of 48 atoms whose images lie 9.8 Å apart. There, at one mean-value k-point, away from Γ, VASP relaxed twelve defect structures with PBEsol, and then, with r²SCAN, the best at each charge that the defect held. A relaxation stops, often at its first step in the second functional, once it is predicted to gain under 4 meV more in the first or 8 meV in the second, and that gain is counted. One that runs out of steps may have up to 50 meV left. The size correction (after Kumagai and Oba) uses a static permittivity of 15.9 to 16.4 by axis, from our DFT code's perturbation theory with r²SCAN. That functional gives this crystal next to no gap, so the permittivity is a rough one, from a coarse k-mesh that avoids the points of high symmetry.", "Only the nearest neighbours are listed, so longer bonds may be left out.", "The remaining notes are on the crystal's structure and ground state.", "r²SCAN puts Cu's and Ag's filled d levels too high, so such a compound's gap is typically 0.6 to 1.1 eV too narrow, and can close."], "caution": "Some of these results are doubtful; see the notes after them.", "values": {"host_band_gap_eV": 0.73, "further_charges_may_be_stable": true}, "structure": {"cell": {"a": 5.259, "c": 10.481}, "sites": [["Cu", "2a", 0, 0, 0], ["Cu", "4d", 0, 0.5, 0.25], ["As", "2b", 0, 0, 0.5], ["S", "8i", 0.2531, 0.2531, 0.1258]], "relaxed_in": "r²SCAN", "starting_structure": "a calculated one from the Materials Cloud three-dimensional crystals database, as copied in the data set Massive Atomic Diversity"}, "ground_state": {"method": "r²SCAN", "program": "our DFT code", "energy_above_hull_meV_per_atom": 22, "magnetic_order": "none"}, "notes_on_the_results": {"notes": ["VASP then ran HSE06 on three of the defect's structures and on the perfect cell, with the atoms held. Those are the states that were stable in r²SCAN or might become so, and the hybrid hasn't tested any other charge. The valence-band top is the perfect cell's highest level, moved by r²SCAN's step from its k-point to the true top, and the gap of 0.7 eV is HSE06's by our DFT code.", "As the Fermi level rises through the gap, the defect's charge goes from 0 to −1. (0/−1) lies 0.42 eV above the valence-band top and 0.31 eV below the conduction-band bottom. No positive state was found to be stable in the gap.", "Counting from the valence-band top, the study from r²SCAN's energies, in the same gap, has no level in the gap.", "At a charge of −1, with one unpaired electron and 39% of the atoms' spin on one Cu and one S, it has 4 S at 2.26 Å, where As had 4 S at 2.26 Å. At a charge of 0, it has 4 S at 2.25 Å, where As had 4 S at 2.26 Å.", "Where Cu has a partly filled d or f shell, its levels are less sure, since its structures and spins are r²SCAN's, and a hybrid too can misplace such a shell. No run was made at a positive charge, since the search stops where PBEsol shows no level of the defect's own for more holes, so such a state isn't ruled out.", "In r²SCAN the crystal's bands meet or nearly do, so its step to the valence-band top is rough."]}, "run_times": {"this_property": ["Our DFT code, r²SCAN single point, 2 runs (8 atoms): 7 s (75 k-points) and 11 s (245 k-points) on 4 vCPUs (AMD EPYC).", "Our DFT code, r²SCAN single point with band energies, 3 runs (8 atoms, 147 k-points): from 12 s (bands at 4 k-points) to 22 s (bands at 90 k-points) on 4 vCPUs (AMD EPYC), summing to 47 s.", "Our DFT code, r²SCAN single point with band energies (8 atoms, 147 k-points, bands at 463 k-points): 17 s on 16 vCPUs (AMD EPYC).", "Our DFT code, HSE06 single point with band energies, 2 runs (8 atoms, 5×5×5 k-mesh): 54 s (bands at 3 k-points) and 58 s (bands at 4 k-points) on 16 vCPUs (AMD EPYC).", "Our DFT code, HSE06 single point (8 atoms, 5×5×5 k-mesh): 28 s on 16 vCPUs (AMD EPYC).", "Our DFT code, r²SCAN DFPT permittivity and Born charges with their ground state (8 atoms, 75 k-points): 3.4 min on 4 vCPUs (AMD EPYC).", "Our DFT code, r²SCAN DFPT Γ-point phonons with their ground state (8 atoms, 75 k-points): 24 min on 4 vCPUs (AMD EPYC).", "pydefect, finite-size charge corrections, 14 runs: 2 to 3 s each on 4 vCPUs, summing to 36 s.", "Its runs, timed or not, include those on the perfect crystal, and the semilocal search for the defect's structures."]}}